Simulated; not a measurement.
{"formula": "LaAu2In", "space_group": "P6_3/mmc", "property": "Bader charges", "method": {"name": "r²SCAN, with Bader's analysis of the density", "program": "our DFT code", "known_error": "In our tests on over 100 crystals, our DFT code's and VASP's mean charges of an element differed by 0.01 e in the median, and by about 0.3 e at most, in perchlorates, where our DFT code's match a calculation with all the electrons."}, "notes": ["A Bader charge is not an oxidation state: in a salt it's usually smaller, and in an alloy it also counts how the atoms share the space.", "Our own script averages the atoms' charges, and gives any maximum of the density on a bond between two like atoms of a non-metal or metalloid to those atoms.", "Electrons between the atoms, as in an electride, count as an atom's unless the density has a maximum there.", "The values leave out spin–orbit coupling."], "structure": {"cell": {"a": 4.853, "c": 9.353}, "sites": [["La", "2c", "1/3", "2/3", 0.25], ["Au", "4f", "1/3", "2/3", 0.5904], ["In", "2a", 0, 0, 0]], "relaxed_in": "r²SCAN", "starting_structure": "a calculated one from the Open Quantum Materials Database"}, "values": {"mean_charges_e": {"La": 1.64, "Au": -0.98, "In": 0.31}, "mean_basin_volumes_Å3": {"La": 21.7, "Au": 25.4, "In": 22.9}}, "ground_state": {"method": "r²SCAN", "program": "our DFT code", "energy_above_hull_meV_per_atom": 12, "magnetic_order": "none"}, "run_times": {"this_property": ["Our DFT code, r²SCAN single point with Bader charges (8 atoms, 600 k-points): 35 s on 4 vCPUs (Intel Xeon)."]}}